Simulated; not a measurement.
{"formula": "CaRuAsF", "space_group": "P4/nmm", "property": "relaxed structure and formation energy", "method": {"name": "r²SCAN", "program": "dft", "known_error": "On compounds other than oxides and halides in our tests, it missed measured formation enthalpies by 0.06 eV per atom and volumes by 1.6% on average. Its competing phases and elements may have used any of our builds. Put on one zero, their energies agreed within 0.13 meV per atom in nine of ten, but about one magnetic run in fifty ended in another state."}, "notes": ["A learned potential took the relaxation's first steps, and DFT finished it. No distortion of lower symmetry was looked for, except any that an order of spins or orbitals brings, so the crystal may be unstable against one.", "The hull is built from a list of measured and predicted phases of these elements, in the same method. Most of those were relaxed by a learned potential and then loosely by DFT, which in a few left the potential's cell as it was.", "In our tests the cohesive energies of 22 transition metals missed by 0.4 eV per atom on average, and a compound carries its elements' errors in proportion.", "The states at the Fermi level are averaged over about 0.1 eV.", "The formation energy is relative to fcc Ca, hcp Ru, black As (not its usual form) and F₂ molecules.", "Our list of phases has no other structure of this formula, so none was compared."], "values": {"formation_energy_eV_per_atom": -2.073, "energy_above_hull_meV_per_atom": 0, "cohesive_energy_eV_per_atom": 5.1, "band_gap_eV": 0.0, "states_at_fermi_level_per_eV_per_atom": 0.22, "unenhanced_sommerfeld_coefficient_mJ_per_K2_per_mol_of_atoms": 0.53, "density_g_per_cm3": 5.88, "volume_Å3_per_atom": 16.6, "magnetic_order": "none", "dimensions_of_bonding": 3, "is_polar": false, "nearest_neighbours_Å": {"Ca–F": 2.36, "Ru–As": 2.42}, "neighbours": {"Ca": "4 F at 2.36 Å and 4 As at 3.24 Å", "Ru": "4 As at 2.42 Å and 4 Ru at 2.87 Å [RuAs₄ tetrahedron, angles 107 to 114°]", "As": "4 Ru at 2.42 Å and 4 Ca at 3.24 Å", "F": "4 Ca at 2.36 Å"}, "shortest_distances_of_other_pairs_Å": {"Ca–Ru": 3.47, "Ca–Ca": 3.76}, "lowest_mixture_of_other_formulas": [{"formula": "CaRu2As2", "space_group": "I4/mmm", "share_of_atoms": 0.625, "formation_energy_eV_per_atom": -0.736, "structure_is_from": "the Materials Project"}, {"formula": "CaF2", "space_group": "Fm-3m", "share_of_atoms": 0.375, "formation_energy_eV_per_atom": -4.245, "structure_is_from": "the Materials Project"}], "energy_above_that_mixture_meV_per_atom": -21}, "structure": {"origin_choice": 2, "cell": {"a": 4.053, "c": 8.082}, "sites": [["Ca", "2c", 0.25, 0.25, 0.3492], ["Ru", "2a", 0.75, 0.25, 0], ["As", "2c", 0.25, 0.25, 0.8367], ["F", "2b", 0.75, 0.25, 0.5]], "relaxed_in": "r²SCAN", "before_relaxation": {"source": "a calculated one, made by putting other elements into a structure from the Materials Project or the Crystallography Open Database and relaxing it with the learned potential PET-OMat", "space_group": "P4/nmm", "origin_choice": 2, "cell": {"a": 4.099, "c": 8.105}, "sites": [["Ca", "2c", 0.25, 0.25, 0.3466], ["Ru", "2a", 0.75, 0.25, 0], ["As", "2c", 0.25, 0.25, 0.8368], ["F", "2b", 0.75, 0.25, 0.5]]}}, "notes_on_the_results": {"notes": ["Through its 4 As and 4 F, Ca shares faces with 4 Ca, edges with 4 Ca and 4 Ru, and corners with 4 Ca and 8 Ru. Through its 4 As, Ru shares edges with 4 Ca and 4 Ru, and corners with 8 Ca and 4 Ru (Ru–As–Ru 114°).", "The relaxed crystal is itself among the listed phases, one from Alexandria.", "No moments survive from a start with parallel spins.", "Its electrons could fill whole bands, but these overlap the next by at least 0.75 eV."]}, "run_times": {"relaxation_and_ground_state": ["r²SCAN single point, 4 runs (8 atoms): from 6 s (216 k-points, light settings) to 13 s (648 k-points) on 4 vCPUs (AMD EPYC), summing to 38 s.", "r²SCAN relaxation (8 atoms, 294 k-points, 6 steps): 14 s on 4 vCPUs (AMD EPYC).", "r²SCAN relaxation (8 atoms, 648 k-points, 6 steps): 12 s on 16 vCPUs (AMD EPYC).", "r²SCAN single point with band energies (8 atoms, 384 k-points, bands at 160 k-points): 15 s on 4 vCPUs (AMD EPYC).", "Together these used 7.7 vCPU-minutes."]}}